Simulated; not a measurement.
{"formula": "Zr3NbN3", "space_group": "Cmcm", "property": "Bader charges", "method": {"name": "r²SCAN, with Bader's analysis of the density", "program": "our DFT code", "known_error": "In our tests on over 100 crystals, our DFT code's and VASP's mean charges of an element differed by 0.01 e in the median, and by about 0.3 e at most, in perchlorates, where our DFT code's match a calculation with all the electrons."}, "notes": ["Sites are numbered by element in the order of the structure's list, and are given only where an element's atoms differ by 0.05 e or more.", "A Bader charge is not an oxidation state: in a salt it's usually smaller, and in an alloy it also counts how the atoms share the space.", "Our own script averages the atoms' charges, and gives any maximum of the density on a bond between two like atoms of a non-metal or metalloid to those atoms.", "Electrons between the atoms, as in an electride, count as an atom's unless the density has a maximum there."], "values": {"mean_charges_e": {"Zr": 1.76, "Nb": 0.51, "N": -1.93}, "charges_of_unlike_sites_e": {"N1": -1.87, "N2": -1.96}, "mean_basin_volumes_Å3": {"Zr": 12.7, "Nb": 19.0, "N": 12.0}}, "structure": {"cell": {"a": 8.821, "b": 9.109, "c": 4.628}, "sites": [["Zr", "4c", 0, 0.1194, 0.25], ["Zr", "8g", 0.2401, 0.376, 0.25], ["Nb", "4c", 0, 0.6389, 0.25], ["N", "4c", 0, 0.8746, 0.25], ["N", "8g", 0.2466, 0.6251, 0.25]], "relaxed_in": "r²SCAN", "starting_structure": "a calculated one from the Alexandria database"}, "ground_state": {"method": "r²SCAN", "program": "our DFT code", "energy_above_hull_meV_per_atom": 78, "magnetic_order": "none"}, "run_times": {"this_property": ["Our DFT code, r²SCAN single point with Bader charges (14 atoms, 512 k-points): 17 s on 16 vCPUs (Intel Xeon)."]}}